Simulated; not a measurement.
{"material": "I4/mcm CuAl₂(211) on C2/m TaTe₂(20-1)", "family": "joints between two conductors", "design": {"substrate": "TaTe2", "film": "CuAl2", "fit": 1}, "method": "One abrupt interface between two stoichiometric slabs in vacuum, at 0 K, with the film strained to the substrate. Indices are on the axes of each space group's standard setting. Each crystal was relaxed beforehand in r²SCAN+rVV10 in VASP. The learned potential PET-MAD ranked its faces and endings, and with D3 chose the arrangement, and but for magnetic metals and some other magnets set the film's thinning and inner displacements and each slab's far face, which DFT holds as they are. r²SCAN+rVV10 in our DFT code (PAW, 480 eV, dipole correction) relaxed up to 6 Å on each side of the interface, and the same atoms of each slab alone, for up to three pairs of endings. The values are those of the pair with the highest work of separation less the cost of its two cuts, which is the potential's less what the bare slabs gain in DFT.", "check_against_measurements": {"summary": "The works were compared with published values for 30 pairs. The 6 pairs of solid elements, whose values rest on estimated surface energies, were 0.27 J/m² off (root mean square), but the 24 of a metal on a carbide, nitride or boride, mostly measured as liquid drops and then raised by 28% (the median by which the solid metals' calculated surface energies exceed their liquids' measured surface tensions), were 1.3 J/m² too high on average, and their differences hardly beat predicting none (1.15 against 1.26 J/m²). The work functions of 41 faces, nearly all of elements, were 0.31 eV off, and 0.11 eV too low on average. Works between other compounds, and the distance, are unchecked. About a fifth of the library was added after this comparison: most of its magnets, ordered alloys and semimetals, every crystal of over 24 atoms, and those with Pr, Nd or a noble gas.", "properties": {"work of separation": {"bar": "missed, with an error in a change of 1.18 J/m², against a bar of 0.45 and 1.44 for predicting no change", "least_change_taken_as_resolved": "1.45 J/m²"}, "contact potential": {"bar": "missed, with an error in a change of 0.41 eV, against a bar of 0.30 and 0.82 for predicting no change", "least_change_taken_as_resolved": "0.45 eV"}}}, "warnings": ["Nothing tests how far the two crystals would react in time, or whether this interface could be grown. Other faces, endings or oxygen contents can give very different values."], "substrate": {"formula": "TaTe2", "space_group": "C2/m", "lattice_lengths_A": [14.91, 3.671, 9.456], "face": "(20-1)", "cells_in_the_ending": 1, "outer_planes_before_relaxing": "Te₂, Te at 0.6 Å, Ta₃ at 2.0 Å", "on_the_relaxed_bare_face": "each element's outermost atom lies at a depth of 0.0 Å for Te and 2.0 Å for Ta", "bare_work_function_eV": 4.97}, "film": {"formula": "CuAl2", "space_group": "I4/mcm", "lattice_lengths_A": [5.99, 5.99, 4.791], "face": "(211)", "cells_in_the_ending": 1, "outer_planes_before_relaxing": "CuAl, Al₂ at 0.6 Å, CuAl at 1.1 Å, CuAl at 2.4 Å", "on_the_relaxed_bare_face": "each element's outermost atom lies at a depth of 0.0 Å for Cu and 0.3 Å for Al", "note": "The lattice lengths are the unstrained crystal's, and the bare levels the strained film's.", "bare_work_function_eV": 4.26}, "fit": "2 cells of CuAl₂(211) on 2 of TaTe₂(20-1), with [01-1] along [010], in 71.0 Å² and 96 atoms; the film is strained by +1.2% and −4.5% in the plane and +2.1% along its normal", "values": {"work_of_separation_J_per_m2": 0.8, "shortest_distance_across_A": 2.53, "contact_potential_eV": -0.71}, "standard_errors": {}, "definitions": {"work_of_separation_J_per_m2": "The energy to part the interface into two relaxed slabs, with the film still strained.", "shortest_distance_across_A": "The shortest distance between an atom of the substrate and one of the film.", "contact_potential_eV": "The film's work function less the substrate's, on the bare faces that join."}, "search": ["the learned potential PET-MAD, with D3's dispersion, relaxed 32 placings, and has a work of separation of 1.04 J/m² for this one", "TaTe₂ ends, before relaxing and in one cell of its face, in Te₂, Te at 0.6 Å, Ta₃ at 2.0 Å", "CuAl₂ ends, before relaxing and in one cell of its face, in CuAl, Al₂ at 0.6 Å, CuAl at 1.1 Å, CuAl at 2.4 Å"], "other_endings": [], "bonding": "shortest distance across 2.53 Å (Cu–Te, the film's atom first); contacts within 1.17 times their covalent radii and 0.7 Å of both atoms' shortest: Cu–Te 2.8 per nm² at 2.53–2.79 Å, Al–Te 4.2 per nm² at 2.87–2.89 Å", "structure": {"cell_A": [[-7.342, 0.0, 0.0], [1.835, -9.676, 0.0], [0.0, 0.0, 38.4]], "symbols": "Te Te Te Ta Ta Ta Te Te Te Te Te Te Ta Ta Ta Te Te Te Te Te Te Ta Ta Ta Te Te Te Te Te Te Ta Ta Ta Te Te Te Cu Al Al Al Al Cu Cu Al Al Al Al Cu Cu Al Al Al Al Cu Cu Al Al Al Al Cu Cu Al Al Al Al Cu Cu Al Al Al Al Cu Cu Al Al Al Al Cu Cu Al Al Al Al Cu Cu Al Al Al Al Cu Cu Al Al Al Al Cu", "substrate_atoms": 36, "positions_from_the_learned_potential_A": [[-5.51, -1.12, 7.46], [-0.01, -4.2, 7.5], [-5.52, -7.53, 7.96], [-0.0, -0.44, 9.37], [-5.52, -3.22, 9.42], [-0.01, -5.98, 9.49], [-0.01, -8.56, 10.86], [-0.01, -2.24, 11.34], [-5.51, -5.3, 11.4], [-5.53, -7.63, 14.32], [-5.51, -0.99, 14.26], [0.07, -4.36, 14.54], [0.01, -6.77, 16.19], [-2.21, -9.5, 16.31], [-5.73, -2.78, 16.26], [-5.56, -5.25, 17.77], [-0.03, -8.67, 18.05], [0.02, -2.05, 18.3], [-1.84, -1.12, 7.46], [-3.68, -4.2, 7.5], [-1.85, -7.53, 7.96], [-3.68, -0.44, 9.37], [-1.84, -3.22, 9.42], [-3.68, -5.98, 9.49], [-3.68, -8.56, 10.86], [-3.68, -2.24, 11.34], [-1.84, -5.3, 11.4], [-1.91, -7.52, 14.35], [-1.9, -0.91, 14.58], [-3.66, -4.3, 14.91], [-3.77, -6.89, 16.29], [-5.29, -9.65, 16.32], [-1.5, -2.95, 16.25], [-1.89, -5.4, 17.82], [-3.71, -8.58, 18.44], [-3.63, -2.1, 17.91], [-2.6, -2.59, 30.94], [-6.26, -4.54, 30.59], [-4.89, -1.95, 30.44], [-1.62, -4.97, 30.54], [-0.39, -2.34, 30.1], [-3.93, -4.29, 29.91], [-6.25, -0.94, 28.6], [-2.58, -2.84, 28.39], [-0.33, -4.99, 28.12], [-5.37, -3.3, 28.03], [-3.08, -5.5, 27.71], [-0.31, -2.48, 27.47], [-1.71, -3.97, 26.26], [-6.28, -0.97, 26.04], [-4.0, -3.14, 25.73], [-1.72, -1.49, 25.66], [0.55, -3.66, 25.32], [-3.08, -5.5, 25.13], [-5.42, -2.14, 23.91], [-1.74, -4.0, 23.66], [-0.36, -1.31, 23.35], [-4.53, -4.48, 23.33], [-3.15, -1.82, 22.97], [0.52, -3.67, 22.71], [-0.87, -5.15, 21.46], [-5.36, -2.23, 21.36], [-3.21, -4.33, 20.98], [-0.93, -2.66, 20.93], [-5.93, -4.87, 20.53], [-3.22, -1.89, 20.4], [-1.68, -7.43, 30.94], [-5.34, -9.38, 30.59], [-3.97, -6.79, 30.44], [-2.54, -0.13, 30.54], [0.53, -7.18, 30.1], [-3.02, -9.13, 29.91], [-5.33, -5.78, 28.6], [-1.66, -7.68, 28.39], [-1.25, -0.16, 28.12], [-4.45, -8.14, 28.03], [-3.99, -0.66, 27.71], [0.61, -7.32, 27.47], [-0.79, -8.81, 26.26], [-5.36, -5.81, 26.04], [-3.08, -7.98, 25.73], [-0.8, -6.33, 25.66], [1.47, -8.49, 25.32], [-4.01, -0.66, 25.12], [-4.5, -6.96, 23.92], [-0.82, -8.81, 23.67], [0.53, -6.15, 23.34], [-3.6, -9.3, 23.3], [-2.24, -6.65, 22.92], [1.43, -8.47, 22.74], [-1.77, -0.32, 21.5], [-4.49, -6.91, 21.39], [-2.19, -9.15, 21.0], [0.07, -7.46, 20.84], [-6.77, -0.02, 20.81], [-2.29, -6.68, 20.3]], "relaxed_positions_A": [[-5.51, -1.12, 7.46], [-0.01, -4.2, 7.5], [-5.52, -7.53, 7.96], [-0.0, -0.44, 9.37], [-5.52, -3.22, 9.42], [-0.01, -5.98, 9.49], [-0.01, -8.56, 10.86], [-0.01, -2.24, 11.34], [-5.51, -5.3, 11.4], [-5.53, -7.71, 14.32], [-5.5, -1.16, 14.15], [0.01, -4.44, 14.69], [-0.11, -6.93, 16.17], [-2.2, -9.7, 16.23], [-5.54, -2.88, 16.23], [-5.56, -5.38, 17.7], [0.01, -8.83, 17.97], [-0.01, -2.23, 18.15], [-1.84, -1.12, 7.46], [-3.68, -4.2, 7.5], [-1.85, -7.53, 7.96], [-3.68, -0.44, 9.37], [-1.84, -3.22, 9.42], [-3.68, -5.98, 9.49], [-3.68, -8.56, 10.86], [-3.68, -2.24, 11.34], [-1.84, -5.3, 11.4], [-1.91, -7.69, 14.25], [-1.86, -1.01, 14.45], [-3.68, -4.46, 14.77], [-3.68, -7.0, 16.24], [-5.19, -9.82, 16.24], [-1.77, -2.96, 16.19], [-1.89, -5.53, 17.84], [-3.74, -8.71, 18.36], [-3.63, -2.14, 18.06], [-2.4, -2.66, 31.01], [-6.06, -4.61, 30.67], [-4.68, -2.02, 30.51], [-1.42, -5.04, 30.62], [-0.19, -2.41, 30.17], [-3.73, -4.36, 29.98], [-6.05, -1.01, 28.68], [-2.37, -2.91, 28.46], [-0.13, -5.06, 28.19], [-5.17, -3.37, 28.1], [-2.87, -5.56, 27.78], [-0.11, -2.55, 27.54], [-1.51, -4.04, 26.34], [-6.08, -1.04, 26.11], [-3.8, -3.21, 25.8], [-1.52, -1.56, 25.73], [0.75, -3.7, 25.38], [-2.88, -5.57, 25.2], [-5.2, -2.2, 23.95], [-1.5, -4.06, 23.73], [-0.13, -1.38, 23.42], [-4.3, -4.55, 23.37], [-2.92, -1.89, 23.0], [0.76, -3.74, 22.76], [-0.62, -5.19, 21.52], [-5.13, -2.3, 21.43], [-2.94, -4.38, 21.05], [-0.64, -2.67, 20.94], [-5.69, -4.99, 20.53], [-2.97, -1.95, 20.49], [-1.48, -7.5, 31.01], [-5.14, -9.44, 30.67], [-3.77, -6.86, 30.51], [-2.34, -0.2, 30.62], [0.73, -7.24, 30.17], [-2.81, -9.2, 29.98], [-5.13, -5.85, 28.68], [-1.46, -7.75, 28.46], [-1.05, -0.22, 28.19], [-4.25, -8.21, 28.1], [-3.79, -0.73, 27.78], [0.81, -7.39, 27.54], [-0.59, -8.88, 26.34], [-5.16, -5.87, 26.11], [-2.88, -8.05, 25.8], [-0.6, -6.4, 25.73], [1.67, -8.53, 25.39], [-3.8, -0.74, 25.19], [-4.26, -7.03, 23.97], [-0.58, -8.88, 23.72], [0.78, -6.21, 23.42], [-3.37, -9.35, 23.37], [-1.99, -6.69, 22.97], [1.67, -8.53, 22.79], [-1.52, -0.37, 21.55], [-4.22, -6.99, 21.45], [-1.94, -9.16, 21.08], [0.29, -7.51, 20.95], [-6.5, -0.09, 20.87], [-2.03, -6.73, 20.35]], "largest_force_eV_per_A": 0.114}, "run_times": ["structure search with the learned potential PET-MAD and D3 (96 atoms): 231 s on 16 vCPUs (AMD EPYC).", "r²SCAN+rVV10 relaxation of a slab in our DFT code, 3 runs (36 to 96 atoms): 46 to 359 s each on 16 vCPUs (AMD EPYC).", "r²SCAN+rVV10 single point of a slab in our DFT code, 3 runs (36 to 96 atoms): 32 to 179 s each on 16 vCPUs (AMD EPYC)."]}